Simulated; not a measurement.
{"formula": "La2SiO4Te", "space_group": "Pbcm", "property": "electronic permittivity and Born charges", "method": {"name": "HSE06 perturbation theory, with the ions held, on the structure from r²SCAN", "program": "dft", "known_error": "In our tests of HSE06 on 19 crystals without moments, the electronic permittivity was typically 2% from the measured one, and at worst 35% too low."}, "notes": ["The indices and the reflectance, at normal incidence, hold well below the gap and above the vibrations, and the polarisability is by Clausius and Mossotti's relation. A single permittivity is a mean over directions, and the single index and the reflectance follow from the mean electronic permittivity. The principal indices are listed lowest first, and the birefringence is their spread.", "Tensors have x along a and y in the plane of a and b, and a Born tensor is that of the atom at its site's listed position, with a row for each direction of the field. An element's sites are numbered in the structure's order.", "The structure's stability wasn't tested in HSE06.", "The values leave out spin–orbit coupling.", "The remaining notes are on the crystal's structure and ground state.", "The gap in r²SCAN is typically 20 to 30% too narrow, by our tests."], "caution": "Some of these results are doubtful; see the notes after them.", "structure": {"cell": {"a": 6.433, "b": 7.373, "c": 11.386}, "sites": [["La", "4c", 0.1114, 0.25, 0], ["La", "4d", 0.3895, 0.5423, 0.25], ["Si", "4c", 0.6131, 0.25, 0], ["O", "8e", 0.2351, 0.5814, 0.0358], ["O", "8e", 0.4547, 0.2273, 0.613], ["Te", "4d", 0.0986, 0.932, 0.25]], "relaxed_in": "r²SCAN", "starting_structure": "a guess, made by putting other elements into another crystal's structure, and relaxing or resizing it with learned potentials"}, "values": {"electronic_permittivity": 5.23, "refractive_index": 2.29, "principal_refractive_indices": [2.269, 2.291, 2.3], "birefringence": 0.031, "reflectance_below_the_gap": 0.153, "electronic_polarisability_Å3_per_formula_unit": 18.9, "electronic_permittivity_tensor": [[5.25, 0, 0], [0, 5.29, 0], [0, 0, 5.15]], "born_charges_e": [{"site": "La1", "mean": 4.39, "tensor": [[4.17, 0, 0], [0, 4.4, -0.13], [0, -0.03, 4.59]]}, {"site": "La2", "mean": 4.21, "tensor": [[4.67, -0.34, 0], [-0.32, 4.08, 0], [0, 0, 3.89]]}, {"site": "Si", "mean": 3.4, "tensor": [[3.76, 0, 0], [0, 2.68, 0.05], [0, -0.13, 3.74]]}, {"site": "O1", "mean": -2.4, "tensor": [[-2.25, -0.35, -0.1], [-0.37, -2.5, 0.14], [-0.09, 0.17, -2.47]]}, {"site": "O2", "mean": -2.47, "tensor": [[-2.82, -0.27, 0.01], [-0.1, -1.99, 0.16], [-0.01, 0.05, -2.6]]}, {"site": "Te", "mean": -2.25, "tensor": [[-2.47, 0.04, 0], [-0.07, -2.2, 0], [0, 0, -2.08]]}]}, "ground_state": {"method": "r²SCAN", "program": "dft", "energy_above_hull_meV_per_atom": 0, "magnetic_order": "none"}, "notes_on_the_results": {"notes": ["Those differ slightly, which adds to the error of any difference between the runs, and can by itself fail a check.", "The field's k-mesh was a little too coarse. So HSE06's response is corrected by two thirds of the change that r²SCAN shows from that mesh to a converged one, since HSE06's electronic permittivity changed by about that share in our tests. Uncorrected, the mean electronic permittivity is 5.14."]}, "run_times": {"this_property": ["HSE06 single point (32 atoms, 8 k-points): 45 s on 16 vCPUs (Intel Xeon).", "HSE06 DFPT permittivity and Born charges with their ground state (32 atoms, 8 k-points): 14 min on 32 vCPUs (Intel Xeon).", "r²SCAN DFPT permittivity and Born charges with their ground state (32 atoms, 8 k-points): 3.0 min on 16 vCPUs (Intel Xeon).", "r²SCAN DFPT permittivity and Born charges with their ground state (32 atoms, 36 k-points, further k-points of its own for the field's response): 43 s on 16 vCPUs (AMD EPYC).", "Together these used 8.9 vCPU-hours."]}}